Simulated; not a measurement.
{"formula": "SrCaY4S8", "space_group": "R3m", "property": "band gap", "method": {"name": "HSE06, without phonons or spin–orbit coupling, but for the values that name the coupling", "program": "dft", "known_error": "In our tests on 150 semiconductors to which it gave 1 to 4 eV, HSE06 missed the measured gap by 0.3 eV on average, and was up to about 1 eV too narrow in ionic ones."}, "notes": ["Coordinates of k are in the reciprocal axes of the conventional cell."], "structure": {"cell": {"a": 8.092, "c": 20.25}, "sites": [["Sr", "3a", 0, 0, 0], ["Ca", "3a", 0, 0, 0.3748], ["Y", "3a", 0, 0, 0.6222], ["Y", "9b", 0.1698, 0.8302, 0.8313], ["S", "3a", 0, 0, 0.239], ["S", "3a", 0, 0, 0.7558], ["S", "9b", 0.1575, 0.8425, 0.0923], ["S", "9b", 0.1725, 0.8275, 0.5742]], "relaxed_in": "r²SCAN+rVV10", "starting_structure": "a calculated one from the Alexandria database"}, "values": {"band_gap_eV": 3.46, "gap_type": "indirect", "valence_top_at": "zone-boundary point k = (0, 0.5, 1)", "conduction_bottom_at": "Γ", "least_direct_gap_eV": 3.51, "least_direct_gap_at": "Γ", "band_gap_with_spin_orbit_eV": 3.46}, "ground_state": {"method": "r²SCAN+rVV10", "program": "dft", "energy_above_hull_meV_per_atom": 136, "band_gap_eV": 2.81, "magnetic_order": "none"}, "notes_on_the_results": {"notes": ["Spin–orbit coupling doesn't change the gap in r²SCAN on this structure, and so is taken not to change HSE06's."]}, "run_times": {"this_property": ["HSE06 single point with band energies (14 atoms, 3×3×3 k-mesh, bands at 3 k-points): 30 s on 16 vCPUs (AMD EPYC).", "r²SCAN single point, 2 runs (14 atoms): 9 s (3×3×3 k-mesh) and 18 s (5×5×5 k-mesh) on 4 vCPUs (AMD EPYC).", "r²SCAN single point with band energies, 3 runs (14 atoms, 3×3×3 k-mesh): from 9 s (bands at 11 k-points) to 21 s (bands at 35 k-points) on 4 vCPUs (AMD EPYC), summing to 46 s.", "r²SCAN+SOC single point with band energies (14 atoms, 3×3×3 k-mesh, with a search for the band edges over many further k-points): 30 s on 16 vCPUs (AMD EPYC).", "Together these used 21 vCPU-minutes.", "Of these, the runs added for a study of the band edges with spin–orbit coupling (methods run: r²SCAN, r²SCAN+SOC) used 13 vCPU-minutes.", "A calculation may also rest on runs that weren't added for it."]}}